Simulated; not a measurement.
{"formula": "ScZrN2", "space_group": "R-3m", "property": "relaxed structure and formation energy", "method": {"name": "r²SCAN", "program": "dft", "known_error": "On compounds other than oxides and halides in our tests, it missed measured formation enthalpies by 0.06 eV per atom and volumes by 1.6% on average. Its competing phases and elements may have used any of our builds. Put on one zero, their energies agreed within 0.13 meV per atom in nine of ten, but about one magnetic run in fifty ended in another state."}, "notes": ["A learned potential took the relaxation's first steps, and DFT finished it. No distortion of lower symmetry was looked for, except any that an order of spins or orbitals brings, so the crystal may be unstable against one.", "The hull is built from a list of measured and predicted phases of these elements, in the same method. Most of those were relaxed by a learned potential and then loosely by DFT, which in a few left the potential's cell as it was.", "In our tests the cohesive energies of 22 transition metals missed by 0.4 eV per atom on average, and a compound carries its elements' errors in proportion.", "The states at the Fermi level are averaged over about 0.1 eV.", "The formation energy is relative to hcp Sc (ferromagnetic in r²SCAN, unlike the real metal; the moments lower that metal by about 40 meV per Sc atom), ω-Zr (lower in r²SCAN than its usual form) and N₂ molecules."], "caution": "Some of these results are doubtful; see the notes after them.", "structure": {"cell": {"a": 3.21, "c": 15.741}, "sites": [["Sc", "3a", 0, 0, 0], ["Zr", "3b", 0, 0, 0.5], ["N", "6c", 0, 0, 0.2501]], "relaxed_in": "r²SCAN", "before_relaxation": {"source": "a calculated one from the Alexandria database", "space_group": "R-3m", "cell": {"a": 3.224, "c": 15.865}, "sites": [["Sc", "3a", 0, 0, 0], ["Zr", "3b", 0, 0, 0.5], ["N", "6c", 0, 0, 0.2508]]}}, "values": {"formation_energy_eV_per_atom": -2.095, "energy_above_hull_meV_per_atom": 11, "cohesive_energy_eV_per_atom": 6.92, "band_gap_eV": 0.0, "states_at_fermi_level_per_eV_per_atom": 0.24, "unenhanced_sommerfeld_coefficient_mJ_per_K2_per_mol_of_atoms": 0.57, "density_g_per_cm3": 5.82, "volume_Å3_per_atom": 11.71, "magnetic_order": "none", "dimensions_of_bonding": 3, "is_polar": false, "nearest_neighbours_Å": {"Sc–N": 2.27, "Zr–N": 2.27}, "neighbours": {"Sc": "6 N at 2.27 Å, 6 Sc at 3.21 Å and 6 Zr at 3.21 Å [ScN₆ octahedron]", "Zr": "6 N at 2.27 Å, 6 Zr at 3.21 Å and 6 Sc at 3.21 Å [ZrN₆ octahedron]", "N": "3 Sc at 2.27 Å and 3 Zr at 2.27 Å"}, "lowest_mixture_of_other_formulas": [{"formula": "ScZr2N3", "space_group": "Immm", "share_of_atoms": 0.5, "formation_energy_eV_per_atom": -2.052, "structure_is_from": "Alexandria"}, {"formula": "Sc2ZrN3", "space_group": "Immm", "share_of_atoms": 0.5, "formation_energy_eV_per_atom": -2.145, "structure_is_from": "Alexandria"}], "energy_above_that_mixture_meV_per_atom": 4}, "notes_on_the_results": {"notes": ["Through its 6 N, Sc shares edges with 6 Sc and 6 Zr, and corners with 6 Zr. Through its 6 N, Zr shares edges with 6 Sc and 6 Zr, and corners with 6 Sc.", "The crystal lies 11 meV per atom above another structure of this formula, one from OQMD in space group P4/mmm. That structure has a formation energy of −2.106 eV per atom and 11.7 Å³ per atom, and is listed with 4 atoms in its primitive cell. On its own mesh of k-points, that structure's gap is zero in r²SCAN.", "No lower state came from starting with parallel spins."]}, "run_times": {"relaxation_and_ground_state": ["The learned potential PET-MAD, first guess at the structure, which DFT may not use (4 atoms): 10 s on 4 vCPUs (AMD EPYC).", "r²SCAN single point, 4 runs (4 atoms): from 5 s (196 k-points, spin-polarised) to 7 s (864 k-points, spin-polarised, light settings) on 4 vCPUs (AMD EPYC), summing to 25 s.", "r²SCAN relaxation (4 atoms, 864 k-points, 4 steps): 7 s on 4 vCPUs (AMD EPYC).", "r²SCAN relaxation (4 atoms, 5,324 k-points, 5 steps): 11 s on 16 vCPUs (AMD EPYC).", "r²SCAN single point with band energies (4 atoms, 864 k-points, bands at 396 k-points): 8 s on 4 vCPUs (AMD EPYC).", "Together these used 6.3 vCPU-minutes."]}}